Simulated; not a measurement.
{"material": "amorphous As₁₉Ge₁₁Se₇₀", "nominal_atomic_percent": {"As": 19.0, "Ge": 11.0, "Se": 70.0}, "how_its_cells_were_made": "A learned potential (a NEP) cooled 6 melts of about 100 atoms (starting temperature 1200 K) at 0.7 K/ps, under 0.3 GPa, and another, PET-MAD, annealed them. VASP, in r²SCAN+rVV10 without spin, then relaxed each glass's atoms and volume at 0 K. The melts were cooled under a load, which was chosen to bring six trial glasses near their measured densities. So fast a quench leaves more disorder than a real glass has, and the composition may really crystallise or unmix.", "cell": "Number 2 of 6. One cell's values scatter about the glass's.", "atoms_in_the_cell": {"As": 20, "Ge": 11, "Se": 72}, "structure": {"method": "A learned potential's quench, last relaxed in r²SCAN+rVV10 by our DFT code.", "cubic_cell_side_angstrom": 14.59, "positions_angstrom": {"As": [[9.5, 9.44, 13.4], [13.62, 6.3, 0.62], [3.95, 11.87, 10.92], [3.71, 8.48, 10.83], [14.19, 9.61, 5.15], [13.29, 1.06, 13.18], [11.88, 2.89, 2.56], [8.65, 11.66, 2.91], [5.65, 6.65, 13.08], [7.28, 5.06, 7.69], [8.25, 8.67, 7.96], [5.13, 4.46, 14.12], [2.93, 8.36, 6.11], [0.76, 12.95, 12.56], [13.6, 9.43, 1.48], [3.82, 13.1, 0.83], [0.77, 3.49, 9.74], [8.7, 3.03, 4.4], [11.88, 0.64, 7.74], [3.75, 11.24, 3.97]], "Ge": [[4.9, 12.9, 6.92], [11.52, 10.63, 7.18], [7.59, 8.18, 1.04], [5.17, 3.62, 4.26], [2.37, 4.35, 6.71], [12.15, 12.58, 10.01], [4.48, 0.94, 2.86], [10.49, 3.36, 8.49], [7.13, 2.43, 12.7], [2.69, 1.05, 7.76], [10.1, 14.49, 3.25]], "Se": [[7.3, 10.5, 6.74], [10.1, 9.72, 2.89], [8.25, 9.41, 11.31], [4.39, 5.23, 5.83], [8.01, 3.33, 10.62], [14.15, 11.71, 9.11], [12.66, 2.95, 7.67], [9.26, 13.07, 4.91], [4.86, 1.81, 8.45], [7.73, 10.41, 0.2], [10.66, 4.39, 3.98], [2.59, 13.39, 7.07], [6.05, 14.32, 8.44], [2.62, 14.08, 2.71], [9.67, 5.31, 7.46], [0.95, 1.09, 9.36], [10.34, 12.25, 8.47], [2.97, 4.26, 9.02], [12.74, 11.56, 5.37], [5.24, 10.77, 7.94], [13.54, 13.59, 1.22], [0.56, 6.55, 10.74], [13.45, 3.4, 12.58], [0.54, 5.84, 6.33], [7.17, 4.71, 3.57], [12.12, 0.9, 3.96], [9.08, 7.16, 14.1], [3.72, 3.16, 2.44], [0.56, 8.12, 0.13], [5.53, 11.41, 12.67], [11.66, 11.78, 12.2], [7.11, 7.13, 6.48], [0.56, 4.64, 1.62], [13.14, 9.95, 12.51], [1.54, 10.32, 6.43], [4.47, 10.93, 1.73], [13.09, 9.65, 8.68], [3.64, 14.25, 11.0], [5.82, 14.49, 1.24], [12.37, 0.34, 10.14], [6.56, 5.88, 9.93], [7.77, 0.17, 13.11], [4.51, 9.0, 4.39], [1.62, 8.41, 9.6], [0.57, 10.39, 3.09], [9.55, 1.27, 7.88], [1.5, 7.1, 4.61], [3.33, 6.71, 12.43], [4.85, 2.81, 12.32], [12.76, 7.42, 2.58], [5.12, 7.61, 9.04], [1.83, 2.22, 5.87], [9.85, 0.26, 12.03], [2.38, 0.12, 12.93], [0.63, 12.22, 0.29], [7.41, 3.8, 0.01], [11.0, 1.38, 13.84], [10.11, 8.89, 6.39], [12.88, 6.74, 10.36], [14.34, 1.16, 0.78], [8.39, 8.17, 3.28], [5.59, 1.37, 4.93], [8.73, 1.64, 2.4], [5.67, 12.64, 4.69], [7.55, 11.63, 11.45], [1.16, 3.64, 12.14], [12.02, 7.89, 12.28], [2.25, 11.06, 12.41], [10.34, 3.72, 10.85], [13.83, 4.06, 3.44], [5.39, 7.32, 0.84], [10.08, 12.93, 1.44]]}}, "density": {"method": "The volume that VASP's r²SCAN+rVV10 gave after the learned potential's quench.", "known_error": "It was about 4% under the measured density in 32 chalcogenide glasses and films.", "g_per_cm3": 4.27}, "thermal_conductivity": {"method": "Calculated by the harmonic theory of Allen and Feldman, in r²SCAN+rVV10 without spin, by our plane-wave PAW DFT code. That relaxed the cell's atoms again at its volume, to 0.003 eV/Å, and found its force constants by perturbation theory, at 300 eV and Γ. They were interpolated to 4×4×4 wavevectors, with the long-ranged forces of the Born charges. A mode's diffusivity sums its couplings to the others by the heat flux, and we gave that sum's delta function a Gaussian's standard deviation of 0.36 meV, which is four spacings of the lower half of the modes. The modes have Bose–Einstein statistics, and the structure is frozen at every temperature. Anharmonicity, the long free paths of sound waves, any electrons' heat and a film's interfaces are left out.", "known_error": "It usually reads low, and it failed its check on changes. For about 35 chalcogenide glasses and films at room temperature, it gave a median of about 0.75 of the measured value, and 0.6 to 1.15 for eight in ten. Most bulk selenides read about 0.7, as did Ge₂Sb₂Te₅, the best-measured film, while one laboratory's films and two Te-rich glasses mostly read high. It followed the changes among bulk Ge–Ga–Se glasses, but among like tellurides it did worse than assuming none. Other temperatures are unchecked, and many such glasses soften or crystallise below 600 K.", "at_300_k_w_per_m_k": 0.132, "along_x_y_and_z_at_300_k_w_per_m_k": [0.132, 0.159, 0.106], "by_temperature_w_per_m_k": {"100 K": 0.12, "150 K": 0.127, "200 K": 0.13, "250 K": 0.132, "300 K": 0.132, "400 K": 0.133, "500 K": 0.134, "600 K": 0.134}}, "dielectric_response": {"method": "Perturbation theory in r²SCAN+rVV10 by our DFT code, on one shifted k-point, with the ions' part from the harmonic modes at Γ. One soft mode can dominate that part in a cell.", "known_error": "These weren't checked against measurements, and defect levels in a quenched cell's gap can inflate them. In 99 chalcogenide cells the electronic constant was a median 6% above that of a method in VASP, and the static one 9%.", "electronic_dielectric_constant": 7.04, "static_dielectric_constant": 9.24, "mean_born_charges_e": {"As": 1.65, "Ge": 2.4, "Se": -0.82}}, "run_times": ["r²SCAN+rVV10 relaxation, perturbation theory with a field and Allen–Feldman sums in our DFT code (103 atoms): 1,254 s on 16 vCPUs (AMD EPYC)."]}